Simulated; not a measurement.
{"material": "amorphous Hf₆₀Si₂₉Al₁₁ oxynitride with 38% N", "family": "amorphous high-κ oxides", "design": {"base": "Hf", "second": "Al", "second_percent": 11, "third": "Si", "third_percent": 29, "fourth": null, "fourth_percent": 0, "nitrogen": 38}, "nominal_atomic_percent": {"Al": 4.18, "Hf": 22.78, "N": 23.58, "O": 38.47, "Si": 11.01}, "method": "One cell of this glass, which learned potentials quenched from the melt and DFT then relaxed. One cell's values scatter about the glass's. Springs kept the hot anions from pairing. So fast a quench leaves more disorder than a real glass has, and the composition may really crystallise or unmix. VASP then calculated the cells in r²SCAN+rVV10 at one k-point, without spin. A cell counts as relaxed if no force is over 0.15 eV/Å. A learned potential proposes how the ions follow a strain or a field, and directions in which it slides are pinned. That can leave one cell's modulus a fifth too high. The moduli are Voigt's averages, an upper bound. Neighbours are counted within 1.32 times the cation's usual distance to its three nearest anions, and their means are over the cations. The mean bond length averages each kind of bond's median. The formation energy is from the elements' crystals and molecules, whose runs had their own cutoff and k-meshes, with no correction. The electrons' responses are plain r²SCAN's. The spectrum is of independent electrons on a finer mesh, with the empty bands raised by HSE06's shift. Tauc's line is fitted where α is 30,000 to 200,000 per cm, and no gap is given where it ends well below the cells' lowest transitions. The index is at 633 nm, from ε∞ in a finite field, with that spectrum's dispersion.", "check_against_measurements": {"summary": "Against measurements on dense films and bulk glasses of oxides and oxynitrides, this method's mean error, and its root-mean-square error in a change, were: density 1% low and 5% (45 cases); Young's modulus 18% low and 21% (29 cases); index 1% high and 3% (34 cases); dielectric constant κ 3% low and 37% (76 cases); Tauc gap 13% low and 23% (31 cases, and 1 with no value). Over amorphous materials of all sorts, they were 1% high and 2% for 50 bond lengths, and 1% high and 13% for 53 coordination numbers. No formation energy or thermal conductivity was compared.", "properties": {"density": {"bar": "met", "least_change_taken_as_resolved": "12%"}, "Young's modulus": {"bar": "missed, with an error in a change of 21% (23% among films), against a bar of 11% and 64% for predicting no change", "least_change_taken_as_resolved": "26%"}, "refractive index": {"bar": "missed, with an error in a change of 4.1% among films, against a bar of 3.5% and 19% for predicting no change", "least_change_taken_as_resolved": "7%"}, "dielectric constant κ": {"bar": "missed, with an error in a change of 37% (45% among films), against a bar of 15% and 90% for predicting no change", "least_change_taken_as_resolved": "57%"}, "Tauc gap": {"bar": "missed, with an error in a change of 23%, against a bar of 9% and 39% for predicting no change", "least_change_taken_as_resolved": "26%"}, "mean bond length": {"bar": "missed, with an error in a change of 2.7% among films, against a bar of 2% and 22% for predicting no change", "least_change_taken_as_resolved": "4%"}, "mean coordination number": {"bar": "missed, with an error in a change of 13% (15% among films), against a bar of 10% and 69% for predicting no change", "least_change_taken_as_resolved": "17%"}}}, "atoms_in_the_cell": {"Al": 4, "Hf": 23, "N": 24, "O": 38, "Si": 11}, "density_g_per_cm3": 7.116, "youngs_modulus_gpa": 134.391, "mean_coordination": 5.026, "mean_bond_length_angstrom": 1.995, "formation_energy_ev_per_atom": -2.642, "static_dielectric_constant": 14.758, "refractive_index": 2.119, "tauc_gap_ev": 4.062, "bulk_modulus_gpa": 113.712, "shear_modulus_gpa": 51.569, "electronic_dielectric_constant": 4.309, "hse06_gap_between_levels_at_gamma_ev": 3.998, "failures": [], "structure_from_the_learned_potential": {"cubic_cell_side_angstrom": 10.842, "positions_angstrom": {"Al": [[8.858, 2.519, 5.697], [5.474, 8.168, 3.828], [10.356, 8.533, 3.324], [8.046, 8.99, 5.306]], "Hf": [[1.512, 10.817, 8.753], [7.672, 10.048, 2.309], [2.254, 6.591, 6.412], [2.034, 10.105, 0.936], [7.658, 2.885, 1.244], [6.956, 7.459, 8.366], [1.456, 7.438, 10.134], [5.846, 5.073, 3.213], [6.699, 0.003, 10.396], [1.333, 2.007, 5.95], [0.32, 0.617, 3.284], [9.559, 9.309, 9.88], [2.223, 4.491, 3.472], [9.44, 6.092, 4.587], [1.328, 2.33, 0.455], [4.419, 2.237, 9.705], [3.394, 5.202, 0.504], [3.037, 10.177, 5.627], [10.636, 5.408, 1.389], [9.873, 2.949, 9.171], [2.61, 7.729, 2.81], [10.64, 8.275, 6.94], [5.021, 8.17, 0.495]], "N": [[10.222, 2.132, 4.511], [4.038, 9.332, 3.693], [0.708, 9.444, 10.316], [0.199, 6.096, 6.275], [6.212, 5.757, 7.321], [2.424, 0.798, 7.142], [7.096, 8.891, 3.813], [2.542, 3.495, 5.3], [9.718, 8.142, 5.067], [1.07, 2.922, 2.491], [5.305, 4.17, 9.446], [7.593, 6.096, 9.843], [7.388, 5.801, 4.474], [1.161, 9.084, 2.688], [1.763, 0.528, 4.577], [10.532, 10.175, 7.775], [8.298, 10.801, 9.123], [5.753, 8.845, 9.386], [5.697, 9.896, 1.321], [9.101, 7.749, 8.453], [10.366, 6.702, 10.641], [1.769, 5.908, 1.725], [3.044, 8.213, 0.741], [9.231, 3.808, 2.185]], "O": [[3.421, 0.454, 1.942], [3.958, 4.539, 2.485], [9.889, 6.903, 2.716], [5.088, 4.349, 4.943], [5.966, 0.527, 3.289], [9.157, 1.802, 7.329], [9.712, 5.023, 8.496], [5.074, 6.975, 5.056], [2.641, 0.901, 10.31], [7.33, 1.998, 5.165], [3.591, 5.618, 7.456], [4.574, 3.249, 7.251], [6.525, 4.659, 1.12], [2.427, 6.38, 4.378], [4.661, 9.651, 6.828], [0.381, 3.409, 7.4], [0.087, 4.797, 3.865], [8.241, 3.145, 10.198], [9.559, 10.14, 3.15], [5.085, 6.269, 10.701], [4.693, 1.817, 4.983], [0.11, 3.849, 10.709], [6.362, 3.033, 3.005], [8.244, 10.372, 6.327], [8.189, 9.205, 0.524], [2.393, 5.739, 9.824], [5.175, 7.071, 2.388], [7.212, 7.799, 6.361], [1.865, 8.583, 5.966], [3.112, 9.471, 8.958], [5.832, 1.842, 0.101], [1.286, 7.501, 8.148], [0.577, 0.641, 1.3], [3.118, 3.259, 0.121], [0.283, 1.512, 9.595], [7.925, 0.918, 1.199], [9.175, 4.28, 6.006], [5.153, 0.448, 8.932]], "Si": [[9.012, 0.148, 7.595], [6.43, 6.407, 5.762], [4.937, 4.776, 7.867], [4.669, 10.528, 2.584], [9.233, 6.326, 9.455], [6.111, 1.898, 4.167], [6.309, 5.175, 10.42], [4.163, 3.226, 5.643], [10.408, 4.752, 6.992], [10.421, 3.314, 3.27], [4.612, 9.779, 8.43]]}}, "structure_relaxed_by_dft": {"cubic_cell_side_angstrom": 10.845, "positions_angstrom": {"Al": [[8.85, 2.529, 5.717], [5.464, 8.162, 3.844], [10.366, 8.545, 3.328], [8.05, 8.985, 5.305]], "Hf": [[1.529, 10.821, 8.774], [7.678, 10.039, 2.302], [2.252, 6.579, 6.401], [2.041, 10.099, 0.964], [7.653, 2.881, 1.239], [6.968, 7.481, 8.362], [1.49, 7.442, 10.108], [5.843, 5.055, 3.197], [6.696, 0.018, 10.393], [1.315, 1.995, 5.989], [0.311, 0.644, 3.283], [9.577, 9.311, 9.89], [2.218, 4.462, 3.469], [9.428, 6.092, 4.57], [1.328, 2.324, 0.457], [4.401, 2.224, 9.696], [3.438, 5.185, 0.498], [3.051, 10.173, 5.612], [10.646, 5.424, 1.385], [9.891, 2.969, 9.176], [2.621, 7.706, 2.82], [10.66, 8.298, 6.929], [5.017, 8.178, 0.492]], "N": [[10.212, 2.146, 4.523], [4.036, 9.343, 3.684], [0.731, 9.44, 10.319], [0.186, 6.107, 6.25], [6.198, 5.767, 7.341], [2.451, 0.798, 7.149], [7.094, 8.881, 3.807], [2.526, 3.487, 5.316], [9.727, 8.144, 5.063], [1.053, 2.893, 2.502], [5.299, 4.176, 9.464], [7.611, 6.116, 9.85], [7.361, 5.811, 4.468], [1.175, 9.087, 2.701], [1.722, 0.514, 4.613], [10.546, 10.192, 7.796], [8.308, 10.807, 9.14], [5.764, 8.858, 9.391], [5.689, 9.913, 1.313], [9.125, 7.755, 8.441], [10.396, 6.715, 10.625], [1.782, 5.881, 1.725], [3.043, 8.213, 0.751], [9.217, 3.831, 2.189]], "O": [[3.42, 0.483, 1.966], [3.956, 4.51, 2.476], [9.894, 6.915, 2.706], [5.067, 4.365, 4.938], [5.979, 0.516, 3.299], [9.174, 1.805, 7.343], [9.705, 5.027, 8.493], [5.049, 7.018, 5.112], [2.657, 0.899, 10.324], [7.321, 1.998, 5.187], [3.574, 5.592, 7.452], [4.582, 3.242, 7.26], [6.519, 4.657, 1.118], [2.418, 6.353, 4.373], [4.664, 9.651, 6.83], [0.369, 3.424, 7.391], [0.091, 4.807, 3.846], [8.253, 3.155, 10.203], [9.561, 10.146, 3.141], [5.12, 6.287, 10.699], [4.685, 1.825, 4.981], [0.103, 3.852, 10.726], [6.368, 3.022, 3.008], [8.272, 10.357, 6.34], [8.172, 9.211, 0.499], [2.448, 5.752, 9.822], [5.131, 7.064, 2.407], [7.236, 7.782, 6.363], [1.885, 8.578, 5.95], [3.12, 9.46, 8.973], [5.833, 1.859, 0.081], [1.298, 7.488, 8.122], [0.584, 0.629, 1.294], [3.098, 3.264, 0.09], [0.311, 1.527, 9.589], [7.916, 0.921, 1.209], [9.155, 4.294, 6.003], [5.148, 0.45, 8.932]], "Si": [[9.019, 0.152, 7.613], [6.412, 6.403, 5.773], [4.93, 4.776, 7.885], [4.674, 10.54, 2.583], [9.248, 6.343, 9.451], [6.113, 1.892, 4.175], [6.331, 5.179, 10.413], [4.153, 3.235, 5.652], [10.398, 4.771, 6.982], [10.404, 3.322, 3.273], [4.622, 9.779, 8.435]]}}, "run_times": ["melt and quench on the learned potential PET-MAD-S 1.6 (with VASP's single points, to correct its pressure), 6 runs (97 to 103 atoms): 2,782 to 7,656 s each on 4 vCPUs (AMD EPYC, Intel Xeon).", "r²SCAN+rVV10 relaxation in VASP, 6 runs (97 to 103 atoms): 331 to 734 s each on 16 vCPUs (AMD EPYC, Intel Xeon).", "r²SCAN response to a field in VASP, 4 runs (97 to 103 atoms): 585 to 1,757 s each on 16 vCPUs (AMD EPYC, Intel Xeon).", "r²SCAN+rVV10 force constants in VASP, 4 runs (97 to 103 atoms): 567 to 781 s each on 16 vCPUs (AMD EPYC, Intel Xeon).", "r²SCAN+rVV10 elastic constants in VASP, 5 runs (97 to 103 atoms): 870 to 1,372 s each on 16 vCPUs (AMD EPYC).", "HSE06 levels in VASP, 4 runs (97 to 103 atoms): 148 to 225 s each on 16 vCPUs (AMD EPYC).", "r²SCAN optical spectrum in VASP, 4 runs (97 to 103 atoms): 455 to 790 s each on 16 vCPUs (AMD EPYC, Intel Xeon).", "r²SCAN+rVV10 elastic constants in VASP, with no result: 1,104 s on 16 vCPUs (Intel Xeon)."]}